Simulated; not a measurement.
{"formula": "RbYbF3", "space_group": "Pm-3m", "property": "magnetic ground state among collinear orders", "method": {"name": "r²SCAN", "program": "dft", "known_error": "On compounds of Ce, Yb and the actinides in our tests, it told rightly whether a magnet has a net moment or is an antiferromagnet in 29 of 41, and gave moments to 30 of 43 that have no magnetic order."}, "notes": ["The moments are spins alone, and a site's is that within a sphere whose radius is about 0.4 of its atom's shortest bond.", "The values with spin–orbit coupling rest on a further run, with no atom moved and the spins started along c. All the others leave it out.", "r²SCAN binds trivalent Yb too weakly, by about 0.6 eV for each Yb atom beyond its usual error, and divalent YbCl₂ by 0.4, in our tests against measurement.", "r²SCAN can give a metal moments that are too large, or that the real one lacks, and can choose the wrong order."], "caution": "Some of these results are doubtful; see the notes after them.", "values": {"magnetic_order": "ferromagnetic", "kind_of_order_is_decided_in_this_method": false, "net_moment_μB_per_formula_unit": 0.11, "magnetisation_T": 0.013, "site_moments_μB": {"Yb": 0.11}, "spin_polarisation_at_fermi_level_percent": -92, "with_spin_orbit": {"net_spin_moment_μB_per_formula_unit": 0.05}, "without_it_on_the_same_k_points": {"net_spin_moment_μB_per_formula_unit": 0.1}, "list_of_orders": [{"order": "parallel spins", "energy_meV_per_magnetic_atom": 0}, {"order": "no moments", "energy_meV_per_magnetic_atom": 4.3}]}, "structure": {"cell": {"a": 4.542}, "sites": [["Rb", "1a", 0, 0, 0], ["Yb", "1b", 0.5, 0.5, 0.5], ["F", "3c", 0, 0.5, 0.5]], "relaxed_in": "r²SCAN", "starting_structure": "a calculated one from the Materials Project"}, "ground_state": {"method": "r²SCAN", "program": "dft", "energy_above_hull_meV_per_atom": 20}, "notes_on_the_results": {"notes": ["By their coarse meshes of k-points, the list's energies can be several meV off.", "The polarisation is averaged over about 0.1 eV, and is negative since it favours the minority spin.", "Another structure of this formula, one built by analogy in space group Pnma, lies 5 meV per atom below the crystal.", "The magnetic order is undecided, since no order with opposed spins was tried. The values are for parallel spins. The pairs that F bridges at over 140° are Yb–F–Yb at 4.54 Å (180°).", "This is the lowest state found from two collinear starts. The list's distances and energies, per Yb, are from rougher runs with fewer k-points, on the structure relaxed from parallel spins. With the full k-points, and relaxed only where that promised a gain, the best other state lies 3.0 meV per Yb higher.", "r²SCAN puts ytterbium's filled 4f states too high, which often closes a gap, and then makes its magnetic order and spin polarisation unreliable. In that functional the crystal's electrons nearly fill whole bands, so the real one may well be a semiconductor.", "Spin–orbit coupling takes the ground state's density of states at the Fermi level from 0.66 to 0.00 per eV per atom. So large a change may come from a sharp peak, and is then unreliable.", "Its moment on Yb probably comes from its 4f states lying too high, since divalent Yb has none."]}}